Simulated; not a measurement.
{"formula": "Ag6Au5Bi", "space_group": "Cmmm", "property": "optical response and colour of a metal", "method": {"name": "r²SCAN", "program": "dft", "known_error": "In our tests on 21 metals, its reflectance near 633 nm missed the measured one by 4 percentage points in the median, but by 19 to 28 in copper, TiN and AuAl₂, and in an earlier test by 38 in VN."}, "notes": ["The spectrum is that of independent particles, without local fields or spin–orbit coupling. The free electrons' damping isn't calculated, but taken as 0.1 eV. The transitions between bands are smeared by 0.1 eV, and their lifetimes, which would smooth peaks and dips, are left out.", "A reflectance is a flat surface's at normal incidence, and the colour is that of its mirror reflection in daylight. They and ε are means over polarisations. The film is free-standing and has that mean ε, and the sunlight is AM1.5G. The sphere is far smaller than the wavelength, and a value for a range is a mean over photon energy.", "r²SCAN puts the filled d bands of Ag and Au too high, so any transitions from them begin too low, in a true metal by some tenths of an eV.", "The lowest plasmon is taken as the first energy at which ε₁ rises through zero with an ε₂ under 2, or under 5 if that zero is sharp."], "structure": {"cell": {"a": 4.12, "b": 12.582, "c": 8.511}, "sites": [["Ag", "4k", 0, 0, 0.2341], ["Ag", "8n", 0, 0.3302, 0.2411], ["Au", "2b", 0.5, 0, 0], ["Au", "4i", 0, 0.1672, 0], ["Au", "4j", 0, 0.1735, 0.5], ["Bi", "2c", 0.5, 0, 0.5]], "relaxed_in": "r²SCAN", "starting_structure": "a calculated one from the Alexandria database"}, "values": {"unscreened_plasma_energy_of_free_electrons_eV": 5.71, "least_unscreened_plasma_energy_over_polarisations_eV": 5.04, "polarisation_of_plasmon_and_onset": "along a", "lowest_plasmon_eV": null, "interband_onset_eV": null, "reflectance_percent": {"450 nm": 66, "550 nm": 80, "633 nm": 81, "650 nm": 81}, "permittivity_at_633_nm": {"ε1": -20, "ε2": 11}, "interband_ε2": {"0.5 eV": 174, "0.75 eV": 80, "1 eV": 48, "1.25 eV": 31, "1.5 eV": 20, "2 eV": 10, "3 eV": 5.4, "5 eV": 4.5}, "plasmonic_quality_−ε1/ε2_at_633_nm": 1.7, "colour_CIELAB": {"L*": 91, "a*": -2, "b*": 10, "C*": 11}, "sunlight_absorbed_by_an_opaque_piece_percent": 21, "daylight_through_a_10_nm_film_percent": 34, "width_of_hyperbolic_range_eV": 0.0, "absorption_of_a_small_sphere_in_water_um2_per_um3": {"400 to 700 nm": 24, "700 to 1350 nm": 2.1}, "mean_interband_ε2_from_800_to_2500_nm": 61}, "ground_state": {"method": "r²SCAN", "program": "dft", "energy_above_hull_meV_per_atom": 51, "magnetic_order": "none"}, "notes_on_the_results": {"notes": ["The free electrons' plasma energy is 5.71 eV (6.2 along a, 5.8 along b and 5.0 along c). The plasmon is given for light polarised along a, where the crystal conducts best. That polarisation's ε₁ first rises through zero at 7.12 eV, but with an ε₂ of 3.0 that is too damped to count as a plasmon. With such a loss a zero counts only if its width is under a fifth of its energy, and this one's width is more than that energy. That polarisation has no plasmon up to 22 eV.", "For light polarised along a, the ε₂ of the transitions between bands is already over 1 at 0.3 eV, the lowest energy that is looked at, so no onset is given.", "At 633 nm, by axis, ε is −21 + 8.6i along a, −22 + 9.7i along b and −16 + 16i along c. Depending on the polarisation, it reflects 85% along a, 85% along b and 73% along c, a contrast of 12 points.", "The absorption of a small sphere of it in water has no strong, clear peak between 0.5 and 5 eV, but rises to 88 μm² per μm³ by 5 eV. The sphere's plasmon needs ε₁ near −3.5 and a small ε₂.", "From 7.10 eV to 7.67 eV, ε₁ is negative for one polarisation and positive for another. But to count as hyperbolic it has to be larger in size than ε₂ in both, and no such range is 0.05 eV wide. Within that stretch it comes nearest at 7.24 eV, where ε is 0.04 + 2.9i along a, −0.13 + 3.0i along b and 0.13 + 2.9i along c."]}, "run_times": {"this_property": ["r²SCAN single point with independent-particle optics (12 atoms, 288 k-points, 144-point k-mesh for the optics, 179 bands, k·p interpolation between the k-points): 2.9 min on 4 vCPUs (AMD EPYC)."]}}